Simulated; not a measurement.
{"formula": "CsRbAuSb", "space_group": "P2_1/m", "property": "relaxed structure and formation energy", "method": {"name": "r²SCAN+rVV10", "program": "dft"}, "notes": ["A learned potential took the relaxation's first steps, and DFT finished it. No distortion of lower symmetry was looked for, except any that an order of spins or orbitals brings, so the crystal may be unstable against one.", "The values with spin–orbit coupling rest on a further run, with no atom moved. All the others leave it out.", "The hull is built from a list of measured and predicted phases of these elements, in the same method. Most of those were relaxed by a learned potential and then loosely by DFT, which in a few left the potential's cell as it was.", "In our tests the cohesive energies of 22 transition metals missed by 0.4 eV per atom on average, and a compound carries its elements' errors in proportion.", "The formation energy is relative to bcc Cs, bcc Rb, fcc Au and rhombohedral Sb.", "Our list of phases has no other structure of this formula, so none was compared.", "Without spin–orbit coupling, a narrow gap in r²SCAN+rVV10 of a compound of Sb, Te, Hg or Tl can be too wide as well as too narrow."], "structure": {"cell": {"a": 6.425, "b": 6.957, "c": 7.38, "beta": 110.24}, "sites": [["Cs", "2e", 0.4629, 0.25, 0.8553], ["Rb", "2e", 0.8152, 0.25, 0.5404], ["Au", "2a", 0, 0, 0], ["Sb", "2e", 0.2109, 0.25, 0.2726]], "relaxed_in": "r²SCAN+rVV10", "before_relaxation": {"source": "a calculated one from the Open Quantum Materials Database", "space_group": "P2_1/m", "cell": {"a": 6.791, "b": 6.978, "c": 7.061, "beta": 108.58}, "sites": [["Cs", "2e", 0.4884, 0.25, 0.8438], ["Rb", "2e", 0.8306, 0.25, 0.5148], ["Au", "2a", 0, 0, 0], ["Sb", "2e", 0.2364, 0.25, 0.2649]]}}, "values": {"formation_energy_eV_per_atom": -0.604, "energy_above_hull_meV_per_atom": 0, "cohesive_energy_eV_per_atom": 2.66, "band_gap_eV": 1.16, "gap_is_direct": false, "least_direct_gap_eV": 1.22, "density_g_per_cm3": 5.76, "volume_Å3_per_atom": 38.68, "magnetic_order": "none", "formation_energy_with_spin_orbit_eV_per_atom": -0.597, "band_gap_with_spin_orbit_eV": 1.09, "least_direct_gap_with_spin_orbit_eV": 1.15, "dimensions_of_bonding": 3, "is_polar": false, "nearest_neighbours_Å": {"Au–Sb": 2.65, "Rb–Au": 3.63, "Cs–Au": 3.68}, "neighbours": {"Cs": "4 Au (2 at 3.68 and 2 at 3.90 Å), 5 Rb (2 at 3.76 to 4.00 and 3 at 4.50 to 4.77 Å), 5 Sb at 3.94 to 4.73 Å and 2 Cs at 4.02 Å [2 more Sb at 5.38 Å]", "Rb": "2 Au at 3.63 Å, 4 Sb (1 at 3.70, 1 at 3.72 and 2 at 3.77 Å), 5 Cs (2 at 3.76 to 4.00 and 3 at 4.50 to 4.77 Å) and 2 Rb at 4.37 Å", "Au": "2 Sb at 2.65 Å (180° apart), 2 Au at 3.48 Å, 2 Rb at 3.63 Å and 4 Cs (2 at 3.68 and 2 at 3.90 Å)", "Sb": "2 Au at 2.65 Å (82° apart), 4 Rb (1 at 3.70, 1 at 3.72 and 2 at 3.77 Å) and 4 Cs (1 at 3.94, 1 at 4.04 and 2 at 4.33 Å) [1 more Cs at 4.73 Å]"}, "lowest_mixture_of_other_formulas": [{"formula": "Cs2AuSb", "space_group": "Cmcm", "share_of_atoms": 0.5, "formation_energy_eV_per_atom": -0.622, "structure_is_by_analogy": true}, {"formula": "Rb2AuSb", "space_group": "Cmcm", "share_of_atoms": 0.5, "formation_energy_eV_per_atom": -0.575, "structure_is_by_analogy": true}], "energy_above_that_mixture_meV_per_atom": -6}, "notes_on_the_results": {"notes": ["No moments survive from a start with parallel spins.", "The band gap is indirect, from Γ to the zone-boundary point k = (0, 0, 0.5). The least direct gap lies at Γ. Here k is in the reciprocal axes of the conventional cell."], "on_the_method": {"known_error": "On compounds with a large volume per atom in our tests, it missed measured formation enthalpies by 0.06 eV per atom and volumes by 1.7% on average. Its competing phases and elements may have used any of our builds. Put on one zero, their energies agreed within 0.13 meV per atom in nine of ten, but about one magnetic run in fifty ended in another state."}}, "run_times": {"relaxation_and_ground_state": ["The learned potential PET-MAD, first guess at the structure, which DFT may not use (8 atoms): 13 s on 4 vCPUs (AMD EPYC).", "r²SCAN+rVV10 single point, 2 runs (8 atoms): 9 s (3×3×3 k-mesh) and 20 s (36 k-points, spin-polarised) on 4 vCPUs (Intel Xeon).", "r²SCAN+rVV10 relaxation, 2 runs (8 atoms): 6 s (120 k-points, 2 steps) and 8 s (36 k-points, 7 steps) on 16 vCPUs (AMD EPYC).", "r²SCAN+rVV10 single point with band energies (8 atoms, 36 k-points, bands at 98 k-points): 7 s on 16 vCPUs (AMD EPYC).", "r²SCAN+rVV10 single point with band energies (8 atoms, 36 k-points, bands at 22 k-points): 14 s on 4 vCPUs (Intel Xeon).", "r²SCAN+rVV10+SOC single point with band energies (8 atoms, 3×3×3 k-mesh, bands at 13 k-points): 12 s on 16 vCPUs (AMD EPYC).", "Together these used 13 vCPU-minutes."]}}